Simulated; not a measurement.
{"formula": "Ca4GeP4", "space_group": "P4_2/nmc", "property": "point defect", "of": {"defect": "Yb on Ca's site"}, "method": {"name": "r²SCAN supercell at one k-point, searched from several starting structures in PBEsol, corrected for its size, and set against HSE06's band edges", "program": "VASP 6.6.1, with our DFT code for the band edges and the permittivity, and pydefect 0.10.1 for the correction", "known_error": "Levels of a 4f shell weren't checked against measurement, but in r²SCAN Eu's lay 1.1 and 2.9 eV nearer the valence band, in two crystals, than an empirical model of spectra puts them; formation energies were 0.5 eV off for Schottky and Frenkel pairs, nearly all in halides, and a like calculation of neutral oxygen vacancies was 0.8 eV off."}, "notes": ["Charges from +2 to −2 were calculated, in a supercell of 54 atoms whose images lie 10.4 Å apart. There, at one mean-value k-point, away from Γ, VASP relaxed 16 defect structures with PBEsol, and then, with r²SCAN, the best at each charge that the defect held. A relaxation stops, often at its first step in the second functional, once it is predicted to gain under 4 meV more in the first or 8 meV in the second, and that gain is counted. One that runs out of steps may have up to 50 meV left. The size correction (after Kumagai and Oba) uses a static permittivity of 15.6 to 17.4 by axis, from our DFT code's perturbation theory with r²SCAN. That functional gives this crystal a direct gap of only 0.42 eV, so the permittivity is a rough one, from a coarse k-mesh that avoids the points of high symmetry.", "An electron that might trap itself beside it wasn't sought. Only the nearest neighbours are listed, so longer bonds may be left out."], "caution": "Some of these results are doubtful; see the notes after them.", "values": {"stable_charges": null, "transition_levels": null, "formation_energy_with_fermi_level_at_valence_band_top_eV": null, "formation_energy_with_fermi_level_in_mid_gap_eV": null}, "structure": {"origin_choice": 2, "cell": {"a": 8.295, "c": 6.191}, "sites": [["Ca", "8g", 0.25, 0.0184, 0.5696], ["Ge", "2a", 0.75, 0.25, 0.75], ["P", "8g", 0.25, 0.517, 0.0369]], "relaxed_in": "r²SCAN", "starting_structure": "a calculated one from the Alexandria database"}, "ground_state": {"method": "r²SCAN", "program": "our DFT code", "energy_above_hull_meV_per_atom": 26, "magnetic_order": "none"}, "notes_on_the_results": {"notes": ["The band edges are HSE06's, by our DFT code, 0.8 eV apart. Aligned by the mean electrostatic potential, HSE06's valence-band top lies 0.26 eV below r²SCAN's, and its conduction-band bottom 0.12 eV above r²SCAN's, whose gap is 0.43 eV with the supercell's settings. Unless it is said below, a deep level stays put while those edges move, so its depth changes by that edge's shift.", "The defect's levels aren't settled, since at a charge of +2 and −1 a run didn't finish or didn't settle.", "The study goes on without counting those runs of the defect, so none of the numbers below is settled. That leaves no calculated state at a charge of +2 and −1, though one there may be stable. It may lie far lower, so any formation energy below may be far too high, and any charge beyond those that were calculated is a guess. As the Fermi level rises through the gap, the defect's charge goes from +1 to 0. (+1/0) lies 0.54 eV above the valence-band top and 0.27 eV below the conduction-band bottom.", "At a charge of 0, it has 6 P at 2.84 to 3.28 Å and 1 Ge at 2.94 Å, where Ca had 6 P at 2.91 to 3.31 Å and 1 Ge at 2.98 Å. At a charge of +1, with one unpaired electron and 66% of the atoms' spin on one Yb, it has 6 P at 2.82 to 3.27 Å and 1 Ge at 2.97 Å, where Ca had 6 P at 2.91 to 3.31 Å and 1 Ge at 2.98 Å.", "Formation energy, not settled: 0.05 eV with the Fermi level in mid-gap (−0.35 eV at the valence-band top and 0.18 eV at the conduction-band bottom), under the conditions of growth that favour the defect most, with chemical potentials, counted from the elements at 0 K, of −2.06 eV for Yb and −1.75 eV for Ca, in equilibrium with solid CaP from the Materials Project and solid YbP from the Materials Project. Where the energy is below zero, the defect would form until it had moved the Fermi level. These energies put the crystal 21 meV per atom above its competing phases of other formulas, which is within the functional's error, so it is taken as level with them, which narrows the chemical potentials' range or fixes them.", "At a charge of 0 the defect can capture a hole from the valence-band top, which frees 0.54 eV. Its luminescence isn't settled, since its levels aren't, so these numbers are only for information. The atoms then move, by 0.6 amu^½ Å in mass-weighted distance, and give 0.09 eV to phonons, so the emission peaks at 0.44 eV. Of that relaxation, 0.07 eV is the correction for the cell's size, mostly for the ions' polarisation beyond it. The motion and its forces are only those within the cell. They relax too little within the cell for the phonons' energy to be told from noise, but by a classical estimate the band is 0.16 eV wide at half its height at 300 K. As it came, that energy is 34 meV, for a Huang–Rhys factor of 2.8, which is only for information. The two states' parabolas cross 0.52 eV up, which is the classical barrier to capture without light. Any error in HSE06's gap passes into these energies.", "At a charge of +2 and −1 at least one starting structure didn't settle, or rearranged the whole cell, and is left out. Where Yb has a partly filled d or f shell, its levels are less sure, since r²SCAN misplaces such a shell. Spin–orbit coupling is left out, though it is strong in the f shell of Yb. Not every starting structure settled in the search for a distortion that traps a hole at a charge of 0, so a lower state at a charge of +1 may have been missed.", "The remaining notes are on the crystal's structure and ground state.", "The crystal lies 26 meV per atom above another structure of this formula, one built by analogy with a form of Ca₄SiP₄, in space group P-43n.", "In r²SCAN, a gap as narrow as this crystal's is often half the real one, or less."]}, "run_times": {"this_property": ["Our DFT code, r²SCAN single point (18 atoms, 24 k-points): 12 s on 4 vCPUs (AMD EPYC).", "Our DFT code, HSE06 single point with band energies (18 atoms, 54 k-points, bands at 2 k-points): 2.9 min on 16 vCPUs (AMD EPYC).", "Our DFT code, r²SCAN single point with band energies (18 atoms, 54 k-points, bands at 4 k-points): 13 s on 4 vCPUs (AMD EPYC).", "Our DFT code, r²SCAN DFPT permittivity and Born charges with their ground state (18 atoms, 36 k-points): 2.4 min on 16 vCPUs (AMD EPYC).", "Our DFT code, r²SCAN DFPT Γ-point phonons with their ground state (18 atoms, 36 k-points): 11 min on 16 vCPUs (AMD EPYC).", "pydefect, finite-size charge corrections, 16 runs: 1 to 2 s each on 4 vCPUs, summing to 31 s.", "Its runs, timed or not, include those on the perfect crystal, and any on an element, but not those behind its hull of competing phases."]}}